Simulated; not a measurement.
{"formula": "Sr4Pt3Zn", "space_group": "Pmm2", "property": "electric field gradients and quadrupole couplings", "method": {"name": "r²SCAN", "program": "dft", "known_error": "These runs use's own PAW data, which differ from the ground state's."}, "notes": ["The gradients are for atoms at rest. Vzz is the tensor's principal value of largest size. A coupling is the size of eQVzz/h, for the isotope's tabulated quadrupole moment Q (Stone, IAEA, INDC(NDS)-0833, 2021). A site's number counts its element's sites in the structure's order.", "Spin–orbit coupling is left out, which can move the gradients at and beside Pt. In our tests it moved some heavy elements' by next to nothing, and Bi's in Bi₂Se₃ by over half."], "caution": "Some of these results are doubtful; see the notes after them.", "structure": {"cell": {"a": 4.329, "b": 4.477, "c": 11.356}, "sites": [["Sr", "1a", 0, 0, 0], ["Sr", "1b", 0, 0.5, 0.2993], ["Sr", "1c", 0.5, 0, 0.5097], ["Sr", "1d", 0.5, 0.5, 0.7739], ["Pt", "1a", 0, 0, 0.7209], ["Pt", "1b", 0, 0.5, 0.5706], ["Pt", "1c", 0.5, 0, 0.1998], ["Zn", "1d", 0.5, 0.5, 0.0943]], "relaxed_in": "r²SCAN", "starting_structure": "a calculated one from the Alexandria database"}, "values": {"sites": {"Sr1": {"Vzz_1e21_V_per_m2": -4.61, "asymmetry": 0.91, "isotope": "87Sr", "quadrupole_coupling_size_MHz": 34.0, "highest_NQR_line_MHz": 5.27}, "Sr2": {"Vzz_1e21_V_per_m2": 2.62, "asymmetry": 0.65, "isotope": "87Sr", "quadrupole_coupling_size_MHz": 19.3, "highest_NQR_line_MHz": 3.1}, "Sr3": {"Vzz_1e21_V_per_m2": -4.22, "asymmetry": 0.69, "isotope": "87Sr", "quadrupole_coupling_size_MHz": 31.2, "highest_NQR_line_MHz": 4.99}, "Sr4": {"Vzz_1e21_V_per_m2": 5.14, "asymmetry": 0.89, "isotope": "87Sr", "quadrupole_coupling_size_MHz": 37.9, "highest_NQR_line_MHz": 5.9}, "Pt1": {"Vzz_1e21_V_per_m2": 16.7, "asymmetry": 0.22, "Vzz_axis": "along a"}, "Pt2": {"Vzz_1e21_V_per_m2": 17.5, "asymmetry": 0.57, "Vzz_axis": "along a"}, "Pt3": {"Vzz_1e21_V_per_m2": -15.1, "asymmetry": 0.87, "Vzz_axis": "along b"}, "Zn": {"Vzz_1e21_V_per_m2": -6.39, "asymmetry": 0.96, "isotope": "67Zn", "quadrupole_coupling_size_MHz": 18.9, "highest_NQR_line_MHz": 5.02}}}, "ground_state": {"method": "r²SCAN", "program": "dft", "energy_above_hull_meV_per_atom": 33, "magnetic_order": "none"}, "notes_on_the_results": {"notes": ["By Löwdin's projections in the DFT code, Pt1's d orbitals hold 9.21 electrons, and dxy + dx²−y² − (dxz + dyz)/2 − dz² is −0.04, with z along the axis of Vzz; Pt2's d orbitals hold 9.20 electrons, and dxy + dx²−y² − (dxz + dyz)/2 − dz² is −0.03, with z along the axis of Vzz; Pt3's d orbitals hold 9.28 electrons, and dxy + dx²−y² − (dxz + dyz)/2 − dz² is +0.04, with z along the axis of Vzz. These counts move charge from anions to cations, so they compare only between sites with like neighbours, and to about 0.03 electron. A positive imbalance makes Vzz more positive, but uneven p orbitals, which aren't counted, often outweigh it.", "The gradient at Pt1, Pt2 and Pt3 is what is left of large parts that cancel.", "At Sr1, Sr2, Sr3, Sr4 and Zn, a coarser mesh of k-points may change the gradient by up to a quarter, or by 0.04 × 10²¹ V/m² where it is small.", "We haven't compared a gradient at Pt1, Pt2 and Pt3 with measurement, so the known error doesn't cover it.", "Where the asymmetry is near 1, Vzz's sign and axis say little."]}, "run_times": {"this_property": ["r²SCAN single point with electric field gradients (8 atoms, 1,820 k-points): 67 s on 4 vCPUs (AMD EPYC).", "r²SCAN single point with electric field gradients on a coarser k-mesh as a check (8 atoms, 800 k-points): 2.2 min on 4 vCPUs (Intel Xeon).", "r²SCAN single point (8 atoms, 384 k-points): 47 s on 4 vCPUs (AMD EPYC).", "Together these used 16 vCPU-minutes."]}}